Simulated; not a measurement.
{"formula": "Ba2B6O9(OH)4", "space_group": "P2_1", "property": "relaxed structure and ground state", "method": {"name": "r²SCAN+D3", "program": "dft", "in_general": "The crystal is relaxed with density functional theory in a plane-wave PAW code, using r²SCAN+D3, with spin. That is r²SCAN, a meta-GGA functional, with the D3(BJ) correction for dispersion forces. DFT starts from a learned potential's guess (PET-MAD or PET-OMat) where that lies near the starting structure, and from the starting structure too where the guess goes far. A few collinear magnetic orders are tried wherever a moment survives, and the relaxation keeps the starting symmetry unless such an order lowers it. All this is at 0 K, for perfectly ordered crystals, without zero-point energy, spin–orbit coupling or a Hubbard U. D3 adds an attraction between pairs of atoms, whose strength goes by their elements and their numbers of neighbours. It is used with Becke–Johnson damping and without its three-body term. D4 has one, but its pair terms differ too, since they depend on charges and have other fitted numbers. In the binding between layers, chains or molecules, that difference outweighed the triples in about half of 38 crystals that we compared. For some elements the pairs' strength can change abruptly with the number of neighbours, which put steps of up to 75 meV per atom in the energies of their measured crystals as we scaled the cells. Such steps turned up with Cr, Mn, Fe, Co, Ni, Ge, Mo, Tc, Ru, Pd, In, Sn, W, Re, Tl and Pb, though seldom with some of them."}, "structure": {"cell": {"a": 6.8, "b": 8.696, "c": 8.424, "beta": 100.59}, "sites": [["Ba", "2a", 0.1947, 0, 0.2825], ["Ba", "2a", 0.2463, 0.1388, 0.7634], ["H", "2a", 0.1866, 0.8004, 0.6056], ["H", "2a", 0.3229, 0.5485, 0.7371], ["H", "2a", 0.3773, 0.837, 0.007], ["H", "2a", 0.4434, 0.2684, 0.2083], ["B", "2a", 0.0716, 0.3534, 0.0567], ["B", "2a", 0.0942, 0.3628, 0.3668], ["B", "2a", 0.1411, 0.6336, 0.0535], ["B", "2a", 0.3538, 0.5703, 0.4082], ["B", "2a", 0.3682, 0.4621, 0.963], ["B", "2a", 0.4588, 0.2938, 0.4524], ["O", "2a", 0.0082, 0.5151, 0.0338], ["O", "2a", 0.0353, 0.2933, 0.207], ["O", "2a", 0.0633, 0.7739, 0.0812], ["O", "2a", 0.0837, 0.8714, 0.5561], ["O", "2a", 0.1599, 0.5271, 0.3614], ["O", "2a", 0.2511, 0.2701, 0.4655], ["O", "2a", 0.267, 0.4649, 0.7913], ["O", "2a", 0.2811, 0.3357, 0.039], ["O", "2a", 0.3368, 0.613, 0.0419], ["O", "2a", 0.4072, 0.724, 0.4069], ["O", "2a", 0.4153, 0.9446, 0.0182], ["O", "2a", 0.4851, 0.7209, 0.6912], ["O", "2a", 0.4972, 0.9627, 0.5493]], "relaxed_in": "r²SCAN+D3", "starting_structure": "a measured one from the Crystallography Open Database", "before_relaxation": {"space_group": "P2_1", "cell": {"a": 6.828, "b": 8.706, "c": 8.441, "beta": 100.61}, "sites": [["Ba", "2a", 0.1963, 0, 0.2814], ["Ba", "2a", 0.2455, 0.1389, 0.7632], ["H", "2a", 0.159, 0.8218, 0.624], ["H", "2a", 0.297, 0.5288, 0.727], ["H", "2a", 0.3889, 0.854, 0.0228], ["H", "2a", 0.462, 0.2608, 0.221], ["B", "2a", 0.0717, 0.3537, 0.0576], ["B", "2a", 0.0959, 0.362, 0.3684], ["B", "2a", 0.1409, 0.6327, 0.0528], ["B", "2a", 0.3545, 0.5709, 0.4089], ["B", "2a", 0.3665, 0.4606, 0.962], ["B", "2a", 0.4591, 0.2935, 0.4518], ["O", "2a", 0.0081, 0.5165, 0.034], ["O", "2a", 0.0356, 0.294, 0.2084], ["O", "2a", 0.0648, 0.7745, 0.0808], ["O", "2a", 0.0788, 0.8725, 0.5539], ["O", "2a", 0.1614, 0.5272, 0.3617], ["O", "2a", 0.2514, 0.2695, 0.4657], ["O", "2a", 0.2666, 0.463, 0.7915], ["O", "2a", 0.2794, 0.3351, 0.0388], ["O", "2a", 0.3353, 0.6125, 0.0419], ["O", "2a", 0.4078, 0.7248, 0.4072], ["O", "2a", 0.4179, 0.9449, 0.0167], ["O", "2a", 0.4869, 0.7213, 0.6898], ["O", "2a", 0.4963, 0.963, 0.5476]]}}, "values": {"volume_Å3_per_atom": 9.79, "density_g_per_cm3": 3.74, "formation_energy_eV_per_atom": -2.462, "band_gap_eV": 6.15, "least_direct_gap_eV": 6.15, "magnetic_order": "none"}, "measured": ["Measured at an unlisted temperature: a = 6.828 Å, b = 8.706 Å, c = 8.441 Å and β = 100.61° (Wang et al., Inorganic Chemistry, 2012; COD 4328246). The relaxed volume is 0.7% smaller. In the measured cell, the relaxed fractional coordinates put every atom but H within 0.04 Å of its measured place, and every H within 0.33 Å. A measured place of H is often rough, above all where it was found with X-rays, which hardly see H and put it too near the atom that it is bonded to."], "notes_on_the_results": {"notes": ["Relaxed Ba₂B₆O₉(OH)₄: space group P2_1, 50 atoms in the primitive cell, 9.79 Å³ per atom, 3.74 g/cm³", "Neighbours: Ba1 has 10 O at 2.64 to 3.10 Å [1 more O at 3.68 Å]. Ba2 has 11 O at 2.76 to 3.10 Å [1 more O at 3.60 Å]. H1 has 1 O at 0.97 Å, and faces 1 O at 2.14 Å (O–H···O 156°). H2 and H3 have 1 O at 0.97 Å, and face 1 O at 1.94 to 2.00 Å (O–H···O 163 to 165°). H4 has 1 O at 0.99 Å, and faces 1 O at 1.74 Å (O–H···O 170°). B1, B2, B5 and B6 have 4 O at 1.43 to 1.51 Å. B3 and B4 have 3 O at 1.36 to 1.39 Å. O1, O3, O6, O10 and O13 have 2 B at 1.36 to 1.51 Å (119 to 122° apart) and 2 Ba at 2.64 to 3.10 Å. O2, O5, O8 and O9 have 2 B at 1.36 to 1.50 Å (111 to 127° apart) and 1 Ba at 2.80 to 3.01 Å. O4, O7 and O11 have 1 H at 0.97 Å, 1 B at 1.46 to 1.48 Å and 2 Ba at 2.79 to 3.10 Å. O12 has 1 H at 0.99 Å, 1 B at 1.48 Å and 1 Ba at 2.88 Å. The shortest Ba–B distance is 3.29 Å.", "DFT ends in this structure both from the starting structure and from a learned potential's guess.", "Formation energy: −2.462 eV per atom, from bcc Ba (space group Im-3m), H₂ molecules, α-rhombohedral B (space group R-3m) and O₂ molecules.", "Magnetism: no moments survive from a start with parallel spins.", "Band gap (r²SCAN+D3): 6.15 eV, direct, at Γ."]}, "run_times": {"this_calculation": ["The learned potential PET-MAD, first guess at the structure, which DFT may not use (50 atoms): 26 s on 4 vCPUs (AMD EPYC).", "r²SCAN+D3 single point, 3 runs (50 atoms): from 43 s (90 k-points) to 91 s (24 k-points, spin-polarised) on 16 vCPUs (Intel Xeon), summing to 3.4 min.", "r²SCAN+D3 relaxation, 2 runs (50 atoms): 16 s (12 k-points, 7 steps) and 21 s (24 k-points, 9 steps) on 16 vCPUs.", "r²SCAN+D3 single point with band energies, 2 runs (50 atoms, 24 k-points): 33 s (bands at 5 k-points) and 65 s (bands at 70 k-points) on 16 vCPUs.", "s-dftd3, D3 dispersion energies at several volumes (50 atoms): 1 s on 4 vCPUs (Intel Xeon).", "Together these used 92 vCPU-minutes."]}}